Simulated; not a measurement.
{"material": "amorphous Ba₀.₆Si₀.₄O₁.₄ on GaAs", "family": "amorphous insulators on silicon, germanium and other cubic channels", "design": {"channel": "GaAs", "host": "Ba", "guest": "Si", "share": 0.4, "nitrogen": 0}, "what": "one periodic stack of amorphous Ba₀.₆Si₀.₄O₁.₄ and GaAs(001), with two interfaces", "formula": "Ba32Ga48As40O86Si21", "method": "A stack is periodic, with two abrupt interfaces on GaAs(001), and has no native oxide, interlayer, hydrogen or fixed charge. Both of the channel's faces end in Ga. The insulator has just enough extra anions to take the electrons of the faces' cut bonds. The insulator was melted and quenched between the faces by the learned potential PET-MAD, with every mass set to 25 u, under restraints that keep the channel whole, its back bonds free of anions, the anions apart and the film unpolarised. Then r²SCAN relaxed it for up to about eight steps at one k-point, with the channel's inner planes held, and lined up the two sides by the potentials at their atoms. The insulator's edges are medians over 6 cells of the glass alone, which PET-MAD quenched and r²SCAN relaxed. They are from PBE0 with 1/ε∞ of exact exchange, in one snapshot of PET-MAD's zero-point and 300 K vibrations. The channel's edges are HSE06's at r²SCAN's lattice, with the valence edge raised as spin–orbit coupling raises r²SCAN's. The code is our DFT code, but for the channel's lattice and spin–orbit shift and the glass's ε∞, which are VASP's.", "check_against_measurements": {"summary": "This method failed its check, against internal photoemission from one group on 12 channels and photoemission from seven groups on silicon. Between channels, a change in the insulator's conduction edge over the channel's valence edge was 0.68 eV off (root mean square), where 0.5 was allowed and predicting no change gives 0.70. A change of insulator was 0.69 eV off for electrons, against 0.64, and 0.87 for holes, against 0.92. Without silica, both were about twice as far off as predicting no change. Against internal photoemission, the conduction edges of insulators other than silica lay 0.5 eV too low on silicon, on average, and 0.5 eV too high on germanium. Barriers for holes were 0.7 eV too high on average, and Al₂O₃'s and HfO₂'s on silicon 0.9 to 2.3 eV too high. Nine of the alloy channels weren't compared, SiGe among them. The channel's gap, which the barrier for electrons subtracts, is unchecked, as are the density, the permittivity and the bonds.", "properties": {}}, "caveats": ["The potential feels no long-range field, and it sets where the ions near the interface end up, and so the interface's dipole. Melting eight pairs again in r²SCAN moved their mean barriers by up to 0.7 eV, and the standard errors leave that out.", "A stack has a gap if r²SCAN gives it over 0.3 eV at its one k-point. The others are averaged in, and the mean is unsound if they are the majority.", "By our own rule, a cell is partly crystallised if its cations' strongest Bragg peak is over half a perfect crystal's. Glassy ones have 0.15 to 0.4 of it, and some lie between.", "The hybrid's gaps of these glasses can miss those of real films by about 2 eV either way. Silica's is 9.9 eV against a measured 8.9 (Afanas'ev and Stesmans, 2000)."], "this_stack": {"electron_barrier_ev": 2.473, "hole_barrier_ev": 2.573, "r2scan_gap_at_one_k_point_ev": 1.702}, "mean_of_all_stacks": {"electron_barrier_ev": 2.53, "hole_barrier_ev": 2.516, "percent_with_a_gap": 90.0}, "partly_crystallised": false, "strongest_bragg_peak_of_the_cations": 0.176, "mean_atom_of_the_channel_faces": {"bonds_to_insulator_anions": 2.0, "bonds_to_insulator_cations": 0.062, "bonds_along_the_face": 0.0, "share_with_under_four_bonds": 0.125}, "largest_force_left_ev_angstrom": 0.085, "quench_ps": 13.8, "structure_from_learned_potential": {"lattice_angstrom": [[11.336, 0.0, 0.0], [0.0, 11.336, 0.0], [0.0, 0.0, 36.106]], "sites_fractional": [["Ga", 0.0304, 0.9838, 0.3973], ["Ga", 0.2166, 0.2463, 0.3899], ["Ga", 0.0126, 0.4931, 0.3847], ["Ga", 0.2089, 0.6966, 0.397], ["Ga", 0.4755, 0.0168, 0.3997], ["Ga", 0.7956, 0.2737, 0.3887], ["Ga", 0.513, 0.4754, 0.3906], ["Ga", 0.7826, 0.8225, 0.4065], ["As", 0.1283, 0.3752, 0.3448], ["As", 0.3653, 0.1311, 0.3552], ["As", 0.1321, 0.8573, 0.3539], ["As", 0.3766, 0.6144, 0.359], ["As", 0.6499, 0.3813, 0.3491], ["As", 0.8838, 0.1117, 0.3539], ["As", 0.6226, 0.8902, 0.3624], ["As", 0.8681, 0.6354, 0.3589], ["Ga", 0.9928, 0.2419, 0.3125], ["Ga", 0.2496, 0.9958, 0.3148], ["Ga", 0.996, 0.7461, 0.3152], ["Ga", 0.259, 0.5065, 0.3123], ["Ga", 0.5055, 0.254, 0.3148], ["Ga", 0.7452, 0.0039, 0.3159], ["Ga", 0.5021, 0.7519, 0.3187], ["Ga", 0.762, 0.5145, 0.3126], ["As", 0.125, 0.125, 0.2747], ["As", 0.375, 0.375, 0.2747], ["As", 0.125, 0.625, 0.2747], ["As", 0.375, 0.875, 0.2747], ["As", 0.625, 0.125, 0.2747], ["As", 0.875, 0.375, 0.2747], ["As", 0.625, 0.625, 0.2747], ["As", 0.875, 0.875, 0.2747], ["Ga", 0.0, 0.0, 0.2355], ["Ga", 0.25, 0.25, 0.2355], ["Ga", 0.0, 0.5, 0.2355], ["Ga", 0.25, 0.75, 0.2355], ["Ga", 0.5, 0.0, 0.2355], ["Ga", 0.75, 0.25, 0.2355], ["Ga", 0.5, 0.5, 0.2355], ["Ga", 0.75, 0.75, 0.2355], ["As", 0.125, 0.375, 0.1962], ["As", 0.375, 0.125, 0.1962], ["As", 0.125, 0.875, 0.1962], ["As", 0.375, 0.625, 0.1962], ["As", 0.625, 0.375, 0.1962], ["As", 0.875, 0.125, 0.1962], ["As", 0.625, 0.875, 0.1962], ["As", 0.875, 0.625, 0.1962], ["Ga", 0.0, 0.25, 0.157], ["Ga", 0.25, 0.0, 0.157], ["Ga", 0.0, 0.75, 0.157], ["Ga", 0.25, 0.5, 0.157], ["Ga", 0.5, 0.25, 0.157], ["Ga", 0.75, 0.0, 0.157], ["Ga", 0.5, 0.75, 0.157], ["Ga", 0.75, 0.5, 0.157], ["As", 0.125, 0.125, 0.1177], ["As", 0.375, 0.375, 0.1177], ["As", 0.125, 0.625, 0.1177], ["As", 0.375, 0.875, 0.1177], ["As", 0.625, 0.125, 0.1177], ["As", 0.875, 0.375, 0.1177], ["As", 0.625, 0.625, 0.1177], ["As", 0.875, 0.875, 0.1177], ["Ga", 0.9982, 0.0024, 0.0802], ["Ga", 0.2573, 0.2479, 0.0776], ["Ga", 0.0001, 0.4955, 0.0782], ["Ga", 0.2586, 0.7416, 0.0798], ["Ga", 0.5021, 0.0003, 0.0745], ["Ga", 0.7508, 0.2521, 0.0787], ["Ga", 0.4979, 0.5025, 0.0766], ["Ga", 0.7433, 0.7559, 0.0762], ["As", 0.1285, 0.368, 0.0388], ["As", 0.3803, 0.132, 0.0333], ["As", 0.1304, 0.8733, 0.0466], ["As", 0.3736, 0.6259, 0.0345], ["As", 0.6232, 0.3712, 0.0371], ["As", 0.8841, 0.1328, 0.0395], ["As", 0.6256, 0.8776, 0.0306], ["As", 0.8776, 0.6302, 0.0389], ["Ga", 0.043, 0.2115, 0.9979], ["Ga", 0.2476, 0.9848, 0.0039], ["Ga", 0.0283, 0.7447, 0.0053], ["Ga", 0.2162, 0.5194, 0.9992], ["Ga", 0.5335, 0.2382, 0.9897], ["Ga", 0.7567, 0.0296, 0.9969], ["Ga", 0.4567, 0.779, 0.9912], ["Ga", 0.7575, 0.4962, 0.0033], ["Ba", 0.4231, 0.1795, 0.8081], ["O", 0.1007, 0.9791, 0.7382], ["O", 0.4919, 0.2788, 0.9438], ["O", 0.3745, 0.7057, 0.682], ["Si", 0.7883, 0.3875, 0.6197], ["Ba", 0.8697, 0.5882, 0.4672], ["O", 0.2326, 0.0413, 0.7979], ["O", 0.1877, 0.8146, 0.7863], ["Ba", 0.2156, 0.5231, 0.4846], ["O", 0.8696, 0.0347, 0.9568], ["Ba", 0.3893, 0.8717, 0.8354], ["O", 0.4372, 0.1973, 0.7258], ["Ba", 0.4745, 0.0332, 0.9257], ["O", 0.2004, 0.3034, 0.8042], ["O", 0.2097, 0.2352, 0.7044], ["O", 0.0116, 0.9619, 0.8051], ["O", 0.3558, 0.9184, 0.6448], ["O", 0.0512, 0.9751, 0.9104], ["O", 0.0471, 0.8104, 0.5693], ["O", 0.94, 0.3512, 0.414], ["Ba", 0.407, 0.2814, 0.6022], ["Si", 0.7919, 0.3093, 0.8198], ["Ba", 0.8608, 0.5044, 0.7247], ["Ba", 0.1732, 0.0366, 0.6738], ["Si", 0.6148, 0.8644, 0.7749], ["O", 0.701, 0.2725, 0.4306], ["O", 0.8366, 0.2029, 0.7914], ["O", 0.5326, 0.3237, 0.4755], ["O", 0.9668, 0.1818, 0.4668], ["O", 0.6466, 0.4034, 0.6176], ["O", 0.2642, 0.746, 0.4436], ["O", 0.1285, 0.6436, 0.9825], ["O", 0.8356, 0.4007, 0.5753], ["O", 0.1779, 0.5314, 0.7874], ["O", 0.7112, 0.0655, 0.5398], ["Si", 0.0696, 0.6863, 0.5489], ["O", 0.3485, 0.8954, 0.9749], ["O", 0.5783, 0.9807, 0.8004], ["Ba", 0.1535, 0.1197, 0.8648], ["O", 0.3847, 0.937, 0.4348], ["Si", 0.2596, 0.8889, 0.4524], ["O", 0.4828, 0.0975, 0.5619], ["O", 0.062, 0.347, 0.5752], ["O", 0.8571, 0.4798, 0.6458], ["O", 0.381, 0.3578, 0.6737], ["O", 0.2296, 0.4373, 0.9549], ["Ba", 0.8005, 0.2718, 0.9292], ["O", 0.5437, 0.8438, 0.8907], ["O", 0.3702, 0.5004, 0.5893], ["O", 0.5275, 0.121, 0.4371], ["O", 0.9906, 0.5753, 0.5673], ["Ba", 0.0334, 0.4526, 0.8463], ["O", 0.0474, 0.6874, 0.5048], ["O", 0.0301, 0.4957, 0.9173], ["O", 0.626, 0.944, 0.5956], ["O", 0.578, 0.6074, 0.8861], ["O", 0.9515, 0.082, 0.6631], ["Si", 0.2689, 0.4203, 0.7891], ["O", 0.7399, 0.1389, 0.6896], ["O", 0.5695, 0.5283, 0.4357], ["Si", 0.3394, 0.2939, 0.7122], ["O", 0.1427, 0.953, 0.4368], ["Ba", 0.7847, 0.2592, 0.5042], ["O", 0.7523, 0.8274, 0.7867], ["O", 0.6798, 0.4865, 0.4999], ["O", 0.4654, 0.3248, 0.407], ["Si", 0.2724, 0.6005, 0.5968], ["O", 0.851, 0.2826, 0.8604], ["Si", 0.6675, 0.824, 0.6186], ["Ba", 0.7981, 0.0104, 0.8289], ["Ba", 0.9728, 0.7258, 0.7979], ["O", 0.0472, 0.112, 0.5551], ["Ba", 0.0516, 0.2023, 0.7593], ["O", 0.9882, 0.8362, 0.9645], ["O", 0.7696, 0.4766, 0.9555], ["O", 0.518, 0.7583, 0.7829], ["Ba", 0.9392, 0.6894, 0.6353], ["Si", 0.5568, 0.4725, 0.4775], ["O", 0.211, 0.6438, 0.5558], ["Si", 0.4979, 0.7143, 0.9043], ["Si", 0.5898, 0.0024, 0.5541], ["O", 0.7313, 0.7541, 0.4482], ["O", 0.6504, 0.1287, 0.9745], ["O", 0.7117, 0.7168, 0.5938], ["O", 0.1741, 0.3293, 0.8945], ["Si", 0.9645, 0.4362, 0.5563], ["O", 0.619, 0.9015, 0.7313], ["O", 0.1863, 0.1912, 0.6114], ["Si", 0.1352, 0.2161, 0.5693], ["Ba", 0.8702, 0.0324, 0.5962], ["Ba", 0.5379, 0.5278, 0.6754], ["O", 0.6412, 0.4777, 0.7326], ["O", 0.8324, 0.2523, 0.6318], ["Ba", 0.5247, 0.7683, 0.4703], ["Ba", 0.6566, 0.2605, 0.7442], ["Ba", 0.5477, 0.0209, 0.6816], ["O", 0.4503, 0.5403, 0.498], ["O", 0.0769, 0.151, 0.4018], ["Ba", 0.7984, 0.6497, 0.9102], ["O", 0.3886, 0.4434, 0.8131], ["Ba", 0.6, 0.5408, 0.8061], ["Ba", 0.108, 0.375, 0.6521], ["O", 0.2477, 0.2391, 0.5425], ["O", 0.9284, 0.699, 0.7062], ["Si", 0.0012, 0.9753, 0.9516], ["O", 0.0998, 0.0552, 0.9794], ["Si", 0.0325, 0.2479, 0.4342], ["O", 0.1056, 0.5824, 0.4164], ["O", 0.5487, 0.7837, 0.6427], ["Ba", 0.4017, 0.4288, 0.9011], ["O", 0.3588, 0.6948, 0.893], ["O", 0.1655, 0.3099, 0.4379], ["O", 0.2596, 0.9183, 0.4965], ["O", 0.647, 0.306, 0.8193], ["O", 0.1706, 0.5776, 0.6262], ["Ba", 0.2932, 0.9111, 0.5677], ["Ba", 0.0079, 0.9585, 0.4958], ["O", 0.3529, 0.7224, 0.6072], ["Si", 0.4016, 0.7835, 0.6465], ["O", 0.9067, 0.9132, 0.4219], ["Ba", 0.378, 0.1301, 0.4976], ["Ba", 0.3178, 0.6777, 0.7498], ["O", 0.8373, 0.4378, 0.8034], ["Ba", 0.5882, 0.5608, 0.5649], ["O", 0.3709, 0.0787, 0.8685], ["O", 0.7701, 0.8707, 0.6459], ["O", 0.9244, 0.2867, 0.7005], ["Si", 0.5581, 0.2598, 0.4345], ["Si", 0.137, 0.9488, 0.7813], ["Si", 0.1141, 0.3892, 0.9308], ["Ba", 0.8529, 0.8993, 0.7155], ["O", 0.3187, 0.3977, 0.745], ["O", 0.9607, 0.6725, 0.8627], ["O", 0.5163, 0.707, 0.9502], ["O", 0.5305, 0.9008, 0.5282], ["O", 0.0306, 0.2893, 0.9533], ["Ba", 0.1324, 0.7163, 0.9122], ["O", 0.9574, 0.422, 0.5125], ["Si", 0.8628, 0.1901, 0.6736]]}, "structure_after_r2scan": {"lattice_angstrom": [[11.336, 0.0, 0.0], [0.0, 11.336, 0.0], [0.0, 0.0, 36.106]], "sites_fractional": [["Ga", 0.0264, 0.9842, 0.3966], ["Ga", 0.217, 0.2461, 0.3897], ["Ga", 0.0108, 0.4928, 0.384], ["Ga", 0.2074, 0.696, 0.3962], ["Ga", 0.4727, 0.0148, 0.3994], ["Ga", 0.7927, 0.2743, 0.3885], ["Ga", 0.5105, 0.4742, 0.3902], ["Ga", 0.7799, 0.8193, 0.4059], ["As", 0.1273, 0.374, 0.3446], ["As", 0.3639, 0.13, 0.3549], ["As", 0.131, 0.8571, 0.3538], ["As", 0.375, 0.6133, 0.3587], ["As", 0.6485, 0.3811, 0.3488], ["As", 0.8808, 0.1119, 0.3541], ["As", 0.6202, 0.8889, 0.3622], ["As", 0.8668, 0.6356, 0.359], ["Ga", 0.9915, 0.2409, 0.3126], ["Ga", 0.2482, 0.9947, 0.3148], ["Ga", 0.9958, 0.7456, 0.3151], ["Ga", 0.2579, 0.5054, 0.3123], ["Ga", 0.5042, 0.2525, 0.315], ["Ga", 0.7442, 0.0024, 0.3158], ["Ga", 0.5013, 0.7511, 0.3186], ["Ga", 0.7619, 0.5144, 0.3126], ["As", 0.125, 0.125, 0.2747], ["As", 0.375, 0.375, 0.2747], ["As", 0.125, 0.625, 0.2747], ["As", 0.375, 0.875, 0.2747], ["As", 0.625, 0.125, 0.2747], ["As", 0.875, 0.375, 0.2747], ["As", 0.625, 0.625, 0.2747], ["As", 0.875, 0.875, 0.2747], ["Ga", 0.0, 0.0, 0.2355], ["Ga", 0.25, 0.25, 0.2355], ["Ga", 0.0, 0.5, 0.2355], ["Ga", 0.25, 0.75, 0.2355], ["Ga", 0.5, 0.0, 0.2355], ["Ga", 0.75, 0.25, 0.2355], ["Ga", 0.5, 0.5, 0.2355], ["Ga", 0.75, 0.75, 0.2355], ["As", 0.125, 0.375, 0.1962], ["As", 0.375, 0.125, 0.1962], ["As", 0.125, 0.875, 0.1962], ["As", 0.375, 0.625, 0.1962], ["As", 0.625, 0.375, 0.1962], ["As", 0.875, 0.125, 0.1962], ["As", 0.625, 0.875, 0.1962], ["As", 0.875, 0.625, 0.1962], ["Ga", 0.0, 0.25, 0.157], ["Ga", 0.25, 0.0, 0.157], ["Ga", 0.0, 0.75, 0.157], ["Ga", 0.25, 0.5, 0.157], ["Ga", 0.5, 0.25, 0.157], ["Ga", 0.75, 0.0, 0.157], ["Ga", 0.5, 0.75, 0.157], ["Ga", 0.75, 0.5, 0.157], ["As", 0.125, 0.125, 0.1177], ["As", 0.375, 0.375, 0.1177], ["As", 0.125, 0.625, 0.1177], ["As", 0.375, 0.875, 0.1177], ["As", 0.625, 0.125, 0.1177], ["As", 0.875, 0.375, 0.1177], ["As", 0.625, 0.625, 0.1177], ["As", 0.875, 0.875, 0.1177], ["Ga", 0.9972, 0.003, 0.0804], ["Ga", 0.2567, 0.248, 0.0777], ["Ga", 0.9994, 0.4955, 0.0781], ["Ga", 0.2586, 0.7412, 0.0797], ["Ga", 0.5015, 0.0004, 0.0744], ["Ga", 0.7499, 0.2521, 0.0788], ["Ga", 0.4962, 0.5032, 0.0767], ["Ga", 0.7424, 0.7558, 0.0763], ["As", 0.127, 0.3673, 0.0391], ["As", 0.3782, 0.1314, 0.0339], ["As", 0.1276, 0.8721, 0.0475], ["As", 0.3719, 0.6249, 0.0343], ["As", 0.6186, 0.3687, 0.0381], ["As", 0.8822, 0.1324, 0.0399], ["As", 0.6242, 0.8772, 0.0308], ["As", 0.8747, 0.6283, 0.0391], ["Ga", 0.0413, 0.2094, 0.9987], ["Ga", 0.2454, 0.9828, 0.0051], ["Ga", 0.0248, 0.744, 0.0063], ["Ga", 0.2127, 0.5188, 0.999], ["Ga", 0.5299, 0.2374, 0.9898], ["Ga", 0.7533, 0.0307, 0.9971], ["Ga", 0.4555, 0.7787, 0.9915], ["Ga", 0.7528, 0.4923, 0.0045], ["Ba", 0.4091, 0.1719, 0.8066], ["O", 0.0882, 0.9718, 0.7381], ["O", 0.4813, 0.2761, 0.9445], ["O", 0.3626, 0.6954, 0.6807], ["Si", 0.7779, 0.379, 0.6187], ["Ba", 0.8593, 0.5823, 0.467], ["O", 0.215, 0.0348, 0.7984], ["O", 0.1699, 0.8078, 0.7874], ["Ba", 0.2077, 0.5245, 0.4831], ["O", 0.8678, 0.0356, 0.9575], ["Ba", 0.3759, 0.8656, 0.8357], ["O", 0.4228, 0.1836, 0.7245], ["Ba", 0.4629, 0.0352, 0.9255], ["O", 0.1894, 0.2972, 0.8044], ["O", 0.1948, 0.2292, 0.7045], ["O", 0.9928, 0.956, 0.8041], ["O", 0.3431, 0.9094, 0.6443], ["O", 0.0507, 0.9724, 0.9118], ["O", 0.0366, 0.8044, 0.5696], ["O", 0.9379, 0.35, 0.4129], ["Ba", 0.3906, 0.2725, 0.6013], ["Si", 0.7807, 0.3055, 0.819], ["Ba", 0.8491, 0.4964, 0.7244], ["Ba", 0.1607, 0.03, 0.6738], ["Si", 0.5991, 0.8579, 0.7745], ["O", 0.6966, 0.2738, 0.4301], ["O", 0.8226, 0.1987, 0.7905], ["O", 0.5262, 0.3211, 0.475], ["O", 0.9622, 0.178, 0.4648], ["O", 0.6362, 0.3951, 0.6167], ["O", 0.262, 0.7447, 0.443], ["O", 0.1256, 0.6441, 0.9836], ["O", 0.827, 0.3925, 0.5746], ["O", 0.166, 0.5224, 0.7852], ["O", 0.7004, 0.0593, 0.5392], ["Si", 0.0581, 0.6814, 0.5483], ["O", 0.3465, 0.8942, 0.9763], ["O", 0.5629, 0.9748, 0.7997], ["Ba", 0.1418, 0.12, 0.8644], ["O", 0.3804, 0.9374, 0.4348], ["Si", 0.2547, 0.8874, 0.4519], ["O", 0.4717, 0.0922, 0.5611], ["O", 0.0543, 0.3439, 0.5739], ["O", 0.8469, 0.4709, 0.6449], ["O", 0.3684, 0.3467, 0.6732], ["O", 0.2219, 0.4394, 0.9543], ["Ba", 0.8018, 0.2658, 0.9293], ["O", 0.5303, 0.8434, 0.8907], ["O", 0.3572, 0.4926, 0.5889], ["O", 0.525, 0.1198, 0.4363], ["O", 0.9772, 0.5708, 0.5661], ["Ba", 0.0237, 0.4487, 0.8459], ["O", 0.036, 0.6861, 0.5042], ["O", 0.0163, 0.4907, 0.9184], ["O", 0.6135, 0.939, 0.5952], ["O", 0.5726, 0.6064, 0.8865], ["O", 0.9384, 0.0727, 0.663], ["Si", 0.2585, 0.413, 0.7887], ["O", 0.727, 0.1307, 0.6892], ["O", 0.5641, 0.5266, 0.4358], ["Si", 0.3268, 0.2833, 0.7117], ["O", 0.1375, 0.9501, 0.4361], ["Ba", 0.7812, 0.2513, 0.5037], ["O", 0.7352, 0.819, 0.787], ["O", 0.6715, 0.4835, 0.5002], ["O", 0.4611, 0.3236, 0.4063], ["Si", 0.2586, 0.5923, 0.596], ["O", 0.8413, 0.2782, 0.8596], ["Si", 0.6548, 0.8172, 0.6174], ["Ba", 0.7805, 0.0071, 0.8278], ["Ba", 0.9544, 0.7209, 0.7985], ["O", 0.025, 0.1122, 0.5532], ["Ba", 0.0386, 0.1959, 0.7593], ["O", 0.984, 0.8364, 0.9661], ["O", 0.7636, 0.4671, 0.9571], ["O", 0.5005, 0.7533, 0.7823], ["Ba", 0.9242, 0.6811, 0.6342], ["Si", 0.5495, 0.4697, 0.4774], ["O", 0.1981, 0.6352, 0.5549], ["Si", 0.492, 0.7124, 0.9049], ["Si", 0.5789, 0.9973, 0.5535], ["O", 0.7277, 0.7531, 0.4478], ["O", 0.6476, 0.1299, 0.9749], ["O", 0.7019, 0.713, 0.5917], ["O", 0.1656, 0.3303, 0.8942], ["Si", 0.9545, 0.4312, 0.5554], ["O", 0.6068, 0.8943, 0.7309], ["O", 0.1685, 0.1807, 0.6101], ["Si", 0.1197, 0.2089, 0.5679], ["Ba", 0.8574, 0.0238, 0.5957], ["Ba", 0.5233, 0.517, 0.675], ["O", 0.63, 0.4706, 0.7322], ["O", 0.8207, 0.2436, 0.6311], ["Ba", 0.5196, 0.7654, 0.47], ["Ba", 0.6423, 0.2531, 0.7438], ["Ba", 0.5354, 0.0113, 0.6803], ["O", 0.4423, 0.5369, 0.4977], ["O", 0.0777, 0.1505, 0.4008], ["Ba", 0.7922, 0.638, 0.9113], ["O", 0.3755, 0.4402, 0.8136], ["Ba", 0.5881, 0.5375, 0.805], ["Ba", 0.093, 0.3657, 0.6513], ["O", 0.2351, 0.2251, 0.5419], ["O", 0.9156, 0.6913, 0.7051], ["Si", 0.9989, 0.9743, 0.9527], ["O", 0.0966, 0.0527, 0.9809], ["Si", 0.0301, 0.2463, 0.4331], ["O", 0.1044, 0.5822, 0.4152], ["O", 0.5352, 0.7735, 0.6404], ["Ba", 0.394, 0.4296, 0.9002], ["O", 0.3523, 0.6867, 0.8952], ["O", 0.1622, 0.3093, 0.4379], ["O", 0.2529, 0.9156, 0.4959], ["O", 0.636, 0.3033, 0.8188], ["O", 0.1567, 0.5687, 0.6253], ["Ba", 0.2878, 0.9077, 0.5673], ["Ba", 0.9996, 0.952, 0.4946], ["O", 0.3375, 0.7148, 0.6061], ["Si", 0.3886, 0.7741, 0.6452], ["O", 0.9028, 0.9118, 0.421], ["Ba", 0.3701, 0.1273, 0.4961], ["Ba", 0.2987, 0.6744, 0.7489], ["O", 0.8273, 0.434, 0.8028], ["Ba", 0.5755, 0.5538, 0.5653], ["O", 0.3584, 0.0748, 0.8681], ["O", 0.7552, 0.8626, 0.6456], ["O", 0.9112, 0.2783, 0.6999], ["Si", 0.5539, 0.259, 0.4338], ["Si", 0.1202, 0.9418, 0.7816], ["Si", 0.1066, 0.3883, 0.9309], ["Ba", 0.8392, 0.8928, 0.7151], ["O", 0.3125, 0.385, 0.7454], ["O", 0.954, 0.6676, 0.8635], ["O", 0.5167, 0.7068, 0.9508], ["O", 0.5191, 0.8947, 0.5281], ["O", 0.0291, 0.2854, 0.954], ["Ba", 0.124, 0.7134, 0.9126], ["O", 0.9472, 0.4173, 0.5115], ["Si", 0.8499, 0.1815, 0.6731]]}, "definitions": "The barrier for holes is the channel's valence edge less the insulator's, and that for electrons is the insulator's conduction edge less the channel's. By our own rule, the glass's valence edge passes over one filled level for every 20 anions, which in oxides usually puts it 0.2 to 0.7 eV under the highest, and with nitrogen can put it further. Its conduction edge passes over up to as many empty levels that are spread over fewer than ten atoms.", "run_times": ["r²SCAN and HSE06 on the channel's crystal in our DFT code (8 atoms): 46 s on 16 vCPUs (Intel Xeon).", "melt, quench and vibrations of the glass with PET-MAD, 6 runs (101 atoms): 2,441 to 2,555 s each on 4 vCPUs (AMD EPYC).", "r²SCAN relaxation of the glass in our DFT code, 6 runs (101 atoms): 226 to 687 s each on 16 vCPUs (AMD EPYC, Intel Xeon).", "levels of the glass in our DFT code, once with HSE06 and twice with dielectric-dependent PBE0, 6 runs (101 atoms): 217 to 261 s each on 16 vCPUs (AMD EPYC).", "melt and quench of the insulator on the channel with PET-MAD, 10 runs (227 atoms): 557 to 1,457 s each on 16 vCPUs (AMD EPYC, Intel Xeon).", "r²SCAN relaxation of the stack in our DFT code, 10 runs (227 atoms): 306 to 691 s each on 16 vCPUs (Intel Xeon)."]}